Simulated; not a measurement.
{"formula": "LiTlMnI4", "space_group": "I-4", "property": "refractive index and optical absorption", "method": {"name": "r²SCAN+U+rVV10 by independent particles, moved to HSE06's gap, without excitons, local fields, phonons or spin–orbit coupling", "program": "dft", "known_error": "We have no test on magnets, and in our tests on 54 other crystals with direct gaps over 1.2 eV, it missed the refractive index measured below the gap by 3% on average."}, "notes": ["In a magnet one shift for all transitions is crude, and those within an ion's own shell, which colour many such crystals, are missing. If p, d or f levels of Tl and I form a band edge, spin–orbit coupling mixes them, which can brighten a weak or forbidden transition, though not one that parity forbids.", "Spin–orbit coupling, which is left out, narrows the band gap by an estimated 0.51 eV, and may move the onsets by as much.", "The onsets share the error of HSE06's gap. In our tests on 44 magnetic insulators of 3d metals, HSE06 missed the measured gap, mostly an edge of absorption, by 0.7 eV on average, and was usually too wide.", "The remaining notes are on the crystal's structure and ground state.", "In our tests on five chlorides and bromides, the gap in r²SCAN with a U was up to 1.5 eV too narrow.", "With spin–orbit coupling a gap in r²SCAN+U+rVV10 is usually too narrow, so it needn't be nearer the real one than the gap without.", "r²SCAN+U+rVV10 can choose the wrong magnetic order, or give one to a crystal that really has none."], "caution": "The crystal's structure or ground state is in some doubt; see the notes after the results.", "values": {"refractive_index_at_long_wavelengths": 2.05, "electronic_permittivity": 4.22, "refractive_index_at_589_nm": 2.14, "refractive_index_at_589_nm_by_polarisation": {"across c": 2.18, "along c": 2.06}, "birefringence_at_long_wavelengths": 0.102, "birefringence_at_589_nm": 0.115, "abbe_number": 17, "onset_of_direct_absorption_at_1_per_μm_eV": 4.0, "onset_above_band_gap_eV": 0.18, "onset_of_direct_absorption_at_10_per_μm_eV": 4.39, "direct_absorption_at_589_nm_per_μm": 0, "efficiency_of_an_ideal_solar_cell_0.5_μm_thick_by_direct_absorption_percent": 0.1}, "structure": {"cell": {"a": 7.739, "c": 8.877}, "sites": [["Li", "2a", 0, 0, 0], ["Tl", "2b", 0, 0, 0.5], ["Mn", "2c", 0, 0.5, 0.25], ["I", "8g", 0.2002, 0.2224, 0.1612]], "relaxed_in": "r²SCAN+U+rVV10 (U = 1.7 eV on Mn)", "starting_structure": "a calculated one from the Alexandria database"}, "ground_state": {"method": "r²SCAN+U+rVV10", "program": "dft", "energy_above_hull_meV_per_atom": 69, "magnetic_order": "antiferromagnetic"}, "notes_on_the_results": {"notes": ["Every transition is moved up by 0.59 eV, which makes the least direct gap 3.81 eV, as in HSE06. That is also its band gap.", "The transition across r²SCAN+U+rVV10's least direct gap is weak: its Kane energy 2|p|²/m is 0.09 eV, as a mean over polarisations (0.00 across c and 0.27 along c). The first transition at that point whose mean Kane energy is 1 eV or more lies 0.61 eV higher.", "The polarisations' onsets lie close together: their spread, from where one reaches 1 per μm to where all do, is 0.02 eV.", "Up to 11 eV, the mean ε₂, smoothed by 0.1 eV, has peaks of 7.1 at 5.2 eV and 5.0 at 7.2 eV.", "The remaining notes are on the crystal's structure and ground state.", "The crystal's relaxation moved far from the starting structure.", "The spins lie 7.0 Å or more apart and hardly couple, so they would be paramagnetic at all but the lowest temperatures."]}, "run_times": {"this_property": ["HSE06 single point with band energies (14 atoms, 3×3×3 k-mesh, bands at 6 k-points, spin-polarised): 67 s on 16 vCPUs (Intel Xeon).", "r²SCAN+U+rVV10 single point with independent-particle optics (14 atoms, 96 k-points, 48-point k-mesh for the optics, 199 bands, k·p interpolation between the k-points, spin-polarised): 57 s on 16 vCPUs (AMD EPYC).", "r²SCAN+U+rVV10 single point with independent-particle optics (14 atoms, 96 k-points, 1 k-point for the optics, 46 empty bands, spin-polarised): 1.9 min on 16 vCPUs (Intel Xeon).", "Together these used 64 vCPU-minutes."]}}